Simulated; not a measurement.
{"material": "amorphous SiO₂/largely crystalline HfO₂ with an oxide layer of 75% Ce and 25% Al", "family": "dipole layers between amorphous silica and largely crystalline hafnia", "design": {"dopant": "Al", "codopant": "Ce", "share": 75}, "added_cations_1e14_per_cm2": {"Al": 1.81, "Ce": 5.44}, "method": "Learned potentials made this structure. NEP89 quenched the two films, and PET-MAD relaxed them, and then, with every mass set to 25 u, melted the middle of the stack at 5000 K, held it at 3200 K for 4.5 ps, cooled it to 1400 K in 9 ps and then to 100 K, and relaxed it. r²SCAN at 500 eV (PAW, Γ point, dipole correction) then relaxed it for up to 12 steps, towards 0.12 eV/Å. Atoms tagged 0 stayed where the potentials put them, and those tagged 2 moved as one body. The undoped stacks' and crystalline oxides' values were calculated beforehand in the DFT code, with the same PAW files. A threshold shift is the vacuum step of a blank, which is the same stack with a layer of HfO₂, less this stack's.", "check_against_measurements": "This method missed its check: for six elements, differences between mean shifts were 0.32 V off, where 0.25 was allowed and predicting no change gives 0.44. That supports a large change's direction, and not its size. The other quantities are unchecked. Measured with Al alone, in other stacks: +40 mV for each 10¹⁴/cm² (Suarez-Segovia et al., IEEE Electron Device Letters), and +0.12 V for 0.56 nm of its oxide (Zheng et al., IEEE Transactions on Electron Devices, 2022). No measured shift was compared for Ce.", "limits": "There is no silicon channel, gate metal or fixed charge, and the layer was put at the interface by hand. The potentials have no explicit long-range electrostatics. PET-MAD's energies favour large dipoles more than r²SCAN's do, so it probably exaggerates differences between layers. The slab's free faces can set its gap. The melt's height is fixed by an assumed volume for each oxide, which the added thickness mostly repeats.", "note": "This is one small glass. Its step scatters from glass to glass by 0.6 to 1.2 V, depending on the layer, so only the mean of many is a prediction. A state's shares are as the DFT code divides it among the atoms, and another division would give other shares.", "zero_of_the_shifts": "The blank only adds HfO₂ to HfO₂, which should shift nothing, yet its vacuum step lies 0.26 ± 0.05 V from that of the stack with no layer, for an unknown cause. So the zero of these shifts is unsure by about that much, and those from the blank were mostly more negative than the measured ones.", "threshold_shift_of_all_cells_V": {"mean": -0.369, "standard_error": 0.062, "cells": 121, "mean_from_the_stack_with_no_layer": -0.102}, "r2SCAN": {"vacuum_step_hafnia_less_silica_eV": -2.225, "slab_gap_eV": 1.458, "highest_filled_state_shares": {"O": 0.93, "Si": 0.0, "Hf": 0.04, "Ce": 0.02, "Al": 0.0}, "lowest_empty_state_shares": {"O": 0.04, "Si": 0.0, "Hf": 0.0, "Ce": 0.96, "Al": 0.0}, "threshold_shift_V": 0.367, "largest_force_left_eV_per_angstrom": 0.106, "dopants": {"Al": {"effective_coordination_number": 3.93, "oxygen_bond_angstrom": 1.764, "share_of_its_oxygens_on_Si": 0.62, "share_of_its_oxygens_on_Hf": 0.25}, "Ce": {"effective_coordination_number": 4.28, "oxygen_bond_angstrom": 2.186, "share_of_its_oxygens_on_Si": 0.48, "share_of_its_oxygens_on_Hf": 0.56}}, "Si_O_Si_bridges": 38, "oxygens_on_one_Si": 20, "O_O_bonds": 0}, "structure_from_the_learned_potentials": {"cell_angstrom": [10.5, 10.5, 30.0], "elements": "O O Si O Si O O O O O Si Si O O O O O O O Si O O Si O O O O O Si O O O O Si O Si O Si O O Si O O O Si O O O Si O Si Si Si Si Si O O O O O O O O O Si Si Si Si O Si O Si Hf O O O Hf Hf O O O O O O Hf Hf O O O O O O O O O O O O O O O Hf Hf O O Hf Hf O O Hf Hf O O O Hf O O Hf Hf Hf O Hf O O O O O Hf O O Hf Hf O Hf O O O O Hf Hf O O Hf Hf O O O Ce O Ce O Ce Ce Ce O Al O O O Ce O O O Al O O O", "tags": "00010011011110000011101100110101000001010110010010111111110011111000000011221221212122212111122122222211211112222122112211212112221121111212111211111111111111111111111", "positions_angstrom": [[3.497, 2.172, 6.586], [4.709, 10.22, 8.913], [0.591, 2.062, 8.948], [7.493, 2.612, 9.656], [2.102, 1.363, 6.596], [1.678, 7.81, 5.488], [0.899, 2.088, 10.534], [0.512, 7.844, 14.103], [9.574, 1.588, 8.604], [2.308, 9.588, 18.072], [6.842, 4.021, 10.1], [0.578, 1.655, 13.983], [7.819, 4.783, 11.153], [1.025, 2.388, 5.931], [9.637, 4.157, 6.679], [4.038, 8.484, 6.14], [7.383, 0.137, 8.555], [5.687, 0.768, 6.746], [4.831, 7.858, 11.032], [4.132, 4.554, 11.414], [4.407, 5.421, 12.729], [10.448, 8.305, 9.221], [4.699, 0.987, 9.953], [9.708, 6.472, 10.897], [1.365, 6.654, 7.869], [8.922, 6.267, 8.3], [7.873, 8.089, 10.018], [2.322, 7.839, 10.148], [2.509, 8.99, 6.246], [9.708, 5.037, 13.162], [2.26, 10.498, 5.721], [3.3, 1.115, 10.739], [4.19, 7.248, 8.517], [8.236, 1.189, 9.423], [9.948, 6.637, 5.953], [6.011, 10.142, 7.887], [7.526, 5.428, 6.259], [3.782, 7.139, 10.055], [5.747, 3.474, 6.661], [5.908, 8.114, 13.75], [4.978, 2.168, 7.2], [9.484, 6.582, 18.602], [4.862, 3.058, 14.309], [4.911, 2.234, 8.844], [9.001, 5.64, 6.808], [6.454, 5.769, 14.888], [5.216, 6.1, 6.621], [1.629, 1.094, 8.145], [10.241, 5.414, 17.654], [0.963, 3.523, 8.308], [7.063, 7.069, 14.239], [9.212, 7.281, 9.566], [8.342, 0.927, 12.466], [2.242, 2.087, 11.467], [8.822, 5.724, 12.034], [3.638, 5.561, 10.267], [5.46, 3.775, 10.913], [4.728, 9.092, 18.968], [6.573, 4.87, 8.714], [2.074, 9.091, 7.799], [9.833, 1.07, 13.087], [7.939, 9.912, 13.002], [1.829, 1.618, 12.956], [8.583, 0.612, 10.884], [4.798, 8.019, 17.737], [6.244, 4.941, 7.107], [4.938, 7.596, 7.149], [1.471, 7.997, 8.794], [6.199, 8.6, 7.421], [1.042, 6.544, 6.27], [1.518, 5.007, 5.986], [0.704, 3.779, 6.706], [9.452, 7.502, 20.53], [7.351, 9.88, 18.17], [6.4, 6.5, 22.697], [9.9, 3.977, 22.507], [6.445, 9.684, 20.21], [8.149, 5.385, 22.989], [8.145, 9.264, 24.443], [7.887, 1.279, 15.724], [6.4, 3.976, 22.505], [6.203, 1.146, 19.423], [2.899, 6.5, 22.698], [1.211, 0.034, 20.899], [4.649, 5.386, 22.989], [1.148, 0.137, 22.975], [8.152, 6.825, 24.509], [3.396, 7.755, 14.873], [9.898, 1.257, 22.689], [4.618, 4.58, 16.792], [8.568, 2.425, 20.284], [4.906, 0.055, 14.198], [4.638, 10.204, 21.016], [4.647, 9.265, 24.446], [4.649, 6.824, 24.512], [0.995, 5.287, 20.786], [6.396, 9.228, 22.493], [4.647, 4.011, 24.458], [9.899, 6.503, 22.687], [4.647, 1.569, 24.503], [9.899, 9.231, 22.491], [6.4, 7.975, 24.079], [2.811, 2.758, 20.425], [4.384, 6.074, 20.291], [2.899, 9.226, 22.492], [9.848, 3.993, 20.328], [9.936, 0.681, 20.147], [4.625, 2.648, 21.16], [7.61, 7.975, 20.157], [1.148, 5.385, 22.988], [9.899, 7.973, 24.074], [1.15, 4.011, 24.46], [1.148, 1.569, 24.506], [8.134, 0.062, 20.94], [2.899, 7.974, 24.08], [2.898, 1.252, 22.687], [1.827, 5.375, 14.827], [4.054, 0.517, 17.589], [9.899, 2.719, 24.087], [6.398, 2.718, 24.085], [0.744, 2.485, 20.425], [0.945, 0.158, 17.067], [8.148, 4.011, 24.461], [9.992, 5.596, 16.069], [2.897, 3.976, 22.504], [3.211, 1.13, 19.33], [6.093, 7.032, 17.853], [4.647, 0.136, 22.973], [1.144, 6.824, 24.509], [6.398, 1.252, 22.691], [6.032, 1.569, 14.59], [2.836, 9.584, 20.19], [8.148, 1.569, 24.507], [6.469, 2.712, 20.653], [3.555, 6.976, 17.822], [1.84, 7.87, 20.262], [9.764, 4.032, 18.295], [1.147, 9.264, 24.445], [2.46, 6.143, 19.6], [8.148, 0.139, 22.974], [4.843, 9.133, 16.528], [10.365, 8.922, 16.543], [5.126, 5.209, 18.557], [2.899, 2.718, 24.083], [1.291, 5.833, 17.885], [5.554, 1.545, 16.729], [3.236, 4.152, 19.142], [9.672, 9.218, 14.344], [10.008, 1.036, 18.168], [7.591, 1.685, 17.637], [5.825, 0.502, 11.012], [4.35, 5.004, 14.787], [1.708, 7.185, 15.888], [6.543, 8.945, 11.453], [7.295, 1.968, 13.028], [0.157, 4.734, 14.589], [9.858, 9.145, 19.477], [0.655, 0.399, 15.038], [7.918, 6.914, 12.814], [8.327, 8.21, 17.599], [2.592, 1.213, 16.6], [8.546, 5.477, 20.899], [0.293, 3.012, 14.736], [4.692, 8.931, 14.72], [8.01, 7.92, 15.312], [2.9, 3.535, 11.626], [6.485, 3.874, 19.06]]}, "structure_after_r2SCAN": {"cell_angstrom": [10.5, 10.5, 30.0], "elements": "O O Si O Si O O O O O Si Si O O O O O O O Si O O Si O O O O O Si O O O O Si O Si O Si O O Si O O O Si O O O Si O Si Si Si Si Si O O O O O O O O O Si Si Si Si O Si O Si Hf O O O Hf Hf O O O O O O Hf Hf O O O O O O O O O O O O O O O Hf Hf O O Hf Hf O O Hf Hf O O O Hf O O Hf Hf Hf O Hf O O O O O Hf O O Hf Hf O Hf O O O O Hf Hf O O Hf Hf O O O Ce O Ce O Ce Ce Ce O Al O O O Ce O O O Al O O O", "tags": "00010011011110000011101100110101000001010110010010111111110011111000000011221221212122212111122122222211211112222122112211212112221121111212111211111111111111111111111", "positions_angstrom": [[3.497, 2.172, 6.586], [4.709, 10.22, 8.913], [0.591, 2.062, 8.948], [7.493, 2.595, 9.668], [2.102, 1.363, 6.596], [1.678, 7.81, 5.488], [0.89, 2.09, 10.54], [0.683, 7.571, 13.965], [9.574, 1.588, 8.604], [2.46, 9.272, 17.894], [6.856, 4.012, 10.087], [0.65, 1.454, 13.937], [7.87, 4.739, 11.135], [1.025, 2.388, 5.931], [9.637, 4.157, 6.679], [4.038, 8.484, 6.14], [7.383, 0.137, 8.555], [5.687, 0.768, 6.746], [4.827, 7.837, 11.022], [4.139, 4.519, 11.394], [4.465, 5.342, 12.725], [10.448, 8.305, 9.221], [4.693, 0.993, 9.936], [9.821, 6.376, 10.827], [1.365, 6.654, 7.869], [8.922, 6.267, 8.3], [7.913, 8.018, 10.07], [2.317, 7.828, 10.151], [2.509, 8.99, 6.246], [9.906, 4.8, 13.018], [2.26, 10.498, 5.721], [3.285, 1.084, 10.691], [4.19, 7.248, 8.517], [8.236, 1.189, 9.423], [9.948, 6.637, 5.953], [6.011, 10.142, 7.887], [7.526, 5.428, 6.259], [3.769, 7.118, 10.049], [5.747, 3.474, 6.661], [6.071, 7.894, 13.623], [4.978, 2.168, 7.2], [9.736, 6.319, 18.487], [4.904, 2.8, 14.174], [4.911, 2.234, 8.844], [9.001, 5.64, 6.808], [6.633, 5.573, 14.795], [5.216, 6.1, 6.621], [1.629, 1.094, 8.145], [10.448, 5.14, 17.536], [0.963, 3.523, 8.308], [7.226, 6.886, 14.164], [9.251, 7.245, 9.56], [8.422, 0.809, 12.445], [2.248, 2.05, 11.445], [8.988, 5.581, 11.968], [3.626, 5.542, 10.271], [5.478, 3.762, 10.894], [4.915, 8.772, 18.832], [6.573, 4.87, 8.714], [2.074, 9.091, 7.799], [9.93, 0.909, 12.998], [8.007, 9.793, 12.975], [1.903, 1.486, 12.922], [8.572, 0.523, 10.853], [5.015, 7.706, 17.602], [6.244, 4.941, 7.107], [4.938, 7.596, 7.149], [1.471, 7.997, 8.794], [6.199, 8.6, 7.421], [1.042, 6.544, 6.27], [1.518, 5.007, 5.986], [0.704, 3.779, 6.706], [9.712, 7.229, 20.41], [7.52, 9.585, 18.014], [6.628, 6.202, 22.549], [10.128, 3.679, 22.359], [6.656, 9.386, 20.061], [8.377, 5.086, 22.841], [8.373, 8.966, 24.295], [7.985, 1.065, 15.59], [6.627, 3.677, 22.357], [6.452, 0.856, 19.315], [3.127, 6.201, 22.55], [1.427, -0.269, 20.747], [4.877, 5.087, 22.841], [1.376, -0.161, 22.827], [8.38, 6.527, 24.361], [3.552, 7.472, 14.782], [10.126, 0.958, 22.541], [4.936, 4.216, 16.714], [8.792, 2.14, 20.219], [4.978, -0.221, 14.05], [4.855, 9.907, 20.868], [4.874, 8.966, 24.299], [4.877, 6.526, 24.364], [1.222, 4.991, 20.648], [6.624, 8.93, 22.345], [4.875, 3.713, 24.31], [10.127, 6.204, 22.539], [4.875, 1.271, 24.356], [10.127, 8.932, 22.343], [6.628, 7.676, 23.931], [3.046, 2.446, 20.28], [4.599, 5.742, 20.207], [3.127, 8.927, 22.345], [10.074, 3.696, 20.195], [10.146, 0.404, 20.03], [4.842, 2.307, 21.042], [7.868, 7.69, 20.003], [1.376, 5.087, 22.84], [10.127, 7.674, 23.926], [1.378, 3.713, 24.312], [1.376, 1.27, 24.358], [8.356, -0.251, 20.791], [3.127, 7.676, 23.932], [3.126, 0.953, 22.539], [1.965, 5.133, 14.771], [4.158, 0.188, 17.399], [10.127, 2.42, 23.939], [6.626, 2.419, 23.937], [0.973, 2.186, 20.286], [1.052, -0.151, 16.936], [8.375, 3.712, 24.313], [10.128, 5.386, 15.968], [3.125, 3.677, 22.356], [3.418, 0.811, 19.172], [6.324, 6.746, 17.731], [4.875, -0.163, 22.825], [1.372, 6.525, 24.361], [6.626, 0.954, 22.543], [6.066, 1.325, 14.486], [3.05, 9.278, 20.054], [8.376, 1.27, 24.359], [6.692, 2.418, 20.554], [3.782, 6.645, 17.691], [2.03, 7.561, 20.113], [9.975, 3.756, 18.166], [1.375, 8.965, 24.298], [2.692, 5.832, 19.481], [8.376, -0.16, 22.826], [5.019, 8.817, 16.39], [10.53, 8.619, 16.373], [5.377, 4.897, 18.446], [3.126, 2.419, 23.935], [1.511, 5.516, 17.747], [5.663, 1.236, 16.592], [3.468, 3.851, 19.014], [9.811, 8.915, 14.096], [10.147, 0.752, 18.042], [7.727, 1.398, 17.502], [5.808, 0.508, 11.009], [4.503, 4.765, 14.729], [1.854, 6.948, 15.816], [6.531, 8.96, 11.389], [7.385, 1.851, 13.009], [0.3, 4.513, 14.485], [10.079, 8.86, 19.3], [0.706, 0.142, 14.925], [8.219, 6.781, 12.848], [8.565, 7.934, 17.487], [2.691, 0.906, 16.437], [8.788, 5.198, 20.755], [0.362, 2.793, 14.724], [4.828, 8.655, 14.588], [8.14, 7.779, 15.234], [2.919, 3.49, 11.638], [6.728, 3.561, 18.955]]}, "run_times": ["melt and quench of 2 cells with the learned potential PET-MAD, 64 runs (167 atoms): 2,063 to 5,557 s each on 4 vCPUs (AMD EPYC, Intel Xeon).", "r²SCAN relaxation, 128 runs (167 atoms): 404 to 10,695 s each on 16 vCPUs (AMD EPYC, Intel Xeon).", "HSE06 single point, 3 runs (167 atoms): 471 to 1,102 s each on 16 vCPUs (AMD EPYC, Intel Xeon)."]}